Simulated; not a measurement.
{"formula": "CaPdAuGa2", "space_group": "P4/nmm", "property": "plasma frequency and Fermi velocity", "method": {"name": "r²SCAN", "program": "The DFT code and BoltzTraP2 26.3.1", "known_error": "In our tests on 28 metals, its plasma frequencies missed the measured ones by 13% in the median and were mostly too high, most of all in the magnets Fe and FeSn, at 1.7 and 2.6 times the measured."}, "notes": ["BoltzTraP2 interpolated the bands from 693 irreducible k-points. The sums over the Fermi surface are at 300 K, without spin–orbit coupling. The plasma frequency is Drude's, unscreened. All electrons are taken to have one mean free path λ, which isn't calculated. Correlations that make electrons heavier are left out."], "structure": {"origin_choice": 2, "cell": {"a": 4.175, "c": 11.08}, "sites": [["Ca", "2c", 0.25, 0.25, 0.2499], ["Pd", "2a", 0.75, 0.25, 0], ["Au", "2c", 0.25, 0.25, 0.6449], ["Ga", "2b", 0.75, 0.25, 0.5], ["Ga", "2c", 0.25, 0.25, 0.8739]], "relaxed_in": "r²SCAN", "starting_structure": "a calculated one from the Open Quantum Materials Database"}, "values": {"plasma_frequency_eV": 4.67, "rms_fermi_velocity_1e5_m_per_s": 6.19, "resistivity_times_mean_free_path_1e-16_ohm_m2": 15.5, "lowest_plasma_frequency_eV": 3.01, "highest_plasma_frequency_eV": 5.31, "resistivity_times_mean_free_path_along_best_axis_1e-16_ohm_m2": 11.9, "resistivity_times_mean_free_path_along_worst_axis_1e-16_ohm_m2": 38.9}, "ground_state": {"method": "r²SCAN", "program": "dft", "energy_above_hull_meV_per_atom": 22, "magnetic_order": "none"}, "notes_on_the_results": {"notes": ["The plasma frequency is 5.31 eV in the ab plane and 3.01 along c, with a root mean square of 4.67. On their own k-mesh, these sums have 0.42 states per eV and atom at the Fermi level.", "The resistivity times λ is 11.9 × 10⁻¹⁶ Ω m² in the ab plane and 38.9 along c, with a harmonic mean of 15.5."]}, "run_times": {"this_property": ["r²SCAN single point with band energies (10 atoms, 256 k-points, bands at 50 k-points): 24 s on 4 vCPUs (AMD EPYC).", "r²SCAN single point with band energies, 6 runs (10 atoms, 256 k-points): from 12 s (bands at 115 k-points) to 20 s (bands at 693 k-points) on 16 vCPUs (AMD EPYC), summing to 1.8 min.", "BoltzTraP2, band interpolation and Boltzmann transport, 4 runs (10 atoms, 9 bands): from 7 s (50 irreducible k-points) to 14 s (693 irreducible k-points) on 4 vCPUs (AMD EPYC), summing to 46 s.", "Together these used 33 vCPU-minutes."]}}